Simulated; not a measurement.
{"formula": "Y2CoRhO6", "space_group": "P2_1/c", "property": "large polarons", "method": {"name": "r²SCAN+U (U = 2.3 eV on Co), by Fröhlich's model and Feynman's solution of it, from the band masses, the Born charges and the vibrations at Γ", "program": "dft", "known_error": "In our tests on six simple semiconductors and halides, the electrons' coupling lay within 20% of the value that follows from measurements in five (listed by Devreese, arXiv:cond-mat/0004497) and was half of it in CuCl (whose measured phonon we took from memory), and holes, edges of d or f bands and compounds of Pb, Bi or Po weren't tested."}, "notes": ["Masses are in electron masses, at the polar phonons' energy from each band edge, and α is the Fröhlich coupling. The model leaves out short-range forces, which can trap a carrier whatever its α.", "Here k is in the reciprocal vectors of the cell that is given.", "The remaining notes are on the crystal's structure and ground state.", "In a compound of low-spin Fe, Co or Ni without moments, the gap in r²SCAN+U can be too wide as well as too narrow."], "caution": "Some of these results are doubtful; see the notes after them.", "values": {"electron_frohlich_coupling": 1.89, "electron_polaron_binding_meV": 106, "electron_polaron_mass_m_e": 3.0, "hole_frohlich_coupling": null, "hole_polaron_binding_meV": null, "hole_polaron_mass_m_e": null, "mean_longitudinal_polar_phonon_meV": 55}, "structure": {"cell": {"a": 5.185, "b": 5.59, "c": 9.139, "beta": 125.08}, "sites": [["Y", "4e", 0.2259, 0.0775, 0.7497], ["Co", "2a", 0, 0, 0], ["Rh", "2d", 0.5, 0, 0.5], ["O", "4e", 0.12, 0.2036, 0.4421], ["O", "4e", 0.2524, 0.6863, 0.4459], ["O", "4e", 0.3574, 0.0393, 0.2422]], "relaxed_in": "r²SCAN+U (U = 2.3 eV on Co)", "starting_structure": "a calculated one from the Alexandria database"}, "ground_state": {"method": "r²SCAN+U", "program": "dft", "energy_above_hull_meV_per_atom": 24, "magnetic_order": "none"}, "notes_on_the_results": {"notes": ["ε∞ is 7.32 and ε₀ is 16.2, and 1/ε∞ − 1/ε₀, as a mean over directions, is 0.0748. The longitudinal polar modes that screen most lie between 28 and 82 meV.", "Electrons, at Γ: the conductivity mass is 1.8, and α uses ⟨√m⟩² = 2.4, over 2 bands. Summed over the polar modes, α is 1.89, and with a mean phonon of 55 meV the length √(ħ/2mω) is 5.4 Å. That is only a few atomic spacings, so the model's values are rough. The polaron is bound by 106 meV, and its mass is 3.0. With the band's anisotropy, the coupling adds to the polaron's mass, to first order, as α = 2.55 would in a round band. The bands' mixing, which is left out, would make the polaron heavier. By direction and band, the masses run from about 1.1 to 58 or more, so one mass stands for them only roughly. Many carriers would lie further from the edge than the band was followed, so the conductivity mass and the polaron's mass are rough.", "Holes, at Γ: the conductivity mass is 3.5, and α uses ⟨√m⟩² = 3.5. Summed over the polar modes, α is 2.24, and with a mean phonon of 55 meV the length √(ħ/2mω) is 4.4 Å. The polaron is bound by 128 meV, and its mass is 6.1. With the band's anisotropy, the coupling adds to the polaron's mass, to first order, as α = 2.86 would in a round band. By direction and band, the masses run from about 1.6 to 12 or more, so one mass stands for them only roughly. So heavy a carrier, with so short a length, may really be a small polaron, which this model doesn't describe. The band is no ellipsoid, and by a rough estimate its warping could change the polaron's mass by a tenth to a fifth. None of these numbers for the holes counts as a value, since in r²SCAN+U another valley at the zone-boundary point k = (0.5, 0.5, −0.5), or a flat stretch of the band, lies within 0.05 eV of their edge, and the model leaves that out.", "Each band within 0.12 eV of an edge is calculated out to 0.4 Å⁻¹ from it, and interpolated smoothly between the calculated directions. The conductivity mass is from the carriers' mean squared speed in those bands, by Boltzmann's weights. Their kT is set to two fifths of the phonons' energy, so that a parabolic band's current would be carried at that energy.", "For the coupling and the range of masses, a band is taken as a parabola in each direction, which understates α and the polaron's mass where it flattens further out. Where it doesn't reach the phonons' energy, the parabola is fitted where it comes nearest to that, and is rough. In the coupling, a split-off band counts by its Boltzmann factor at 300 K, or is left out if it's over 0.04 eV away and flat in some direction. A polaron's mass is the conductivity mass times the factor that Feynman's whole solution gives for the ellipsoid that best fits its band.", "With so narrow a calculated gap, ε∞ and a light band's mass can be far off, and the polarons' values with them."]}, "run_times": {"this_property": ["r²SCAN+U DFPT Γ-point phonons, permittivity and Born charges with their ground state (20 atoms, 96 k-points, further k-points of its own for the field's response): 2.5 min on 16 vCPUs (Intel Xeon).", "r²SCAN+U single point with band energies, 4 runs (20 atoms, 200 k-points): from 11 s (bands at 37 k-points) to 32 s (bands at 105 k-points) on 16 vCPUs, summing to 81 s.", "r²SCAN+U single point with band energies (20 atoms, 200 k-points, bands at 169 k-points): 73 s on 4 vCPUs (Intel Xeon).", "Together these used 67 vCPU-minutes."]}}